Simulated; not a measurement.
{"formula": "Ni3P", "space_group": "I-4", "property": "the elastic constants, and the bulk, shear and Young's moduli, in a hybrid", "method": {"name": "small strains in a hybrid, starting from the crystal as relaxed in B3LYP", "program": "dft", "run_in": "B3LYP", "in_general": "The crystal is strained slightly along each independent direction, in the hybrid that relaxed it and its own magnetic order. Each cell's atoms are relaxed on a coarse k-mesh, and r²SCAN's change of stress on a fine one corrects for that, except in a magnetic or correlated insulator, or where a strain nearly closes r²SCAN's gap. The moduli are Hill's means at 0 K. The DFT code relaxes the crystal and each strained cell's atoms, and gives the stresses. Our own scripts combine them and fit the constants.", "caveats": ["Those differ slightly, which adds to the error of any difference between the runs, and can by itself fail a check."]}, "caution": "Some of these results are doubtful; see the notes after them.", "structure": {"cell": {"a": 8.994, "c": 4.382}, "sites": [["Ni", "8g", 0.032, 0.134, 0.229], ["Ni", "8g", 0.0775, 0.6124, 0.0072], ["Ni", "8g", 0.1678, 0.7196, 0.4953], ["P", "8g", 0.0473, 0.2172, 0.7308]], "relaxed_in": "B3LYP", "starting_structure": "a measured one from the Crystallography Open Database"}, "values": {"bulk_modulus_in_GPa": null, "shear_modulus_in_GPa": null, "Young's_modulus_in_GPa": null}, "notes_on_the_results": {"notes": ["There are no reliable elastic constants in B3LYP. The stiffness against some strain depends too strongly on the k-mesh. With 45 k-points on the coarse mesh in place of 24, the bulk and shear moduli are 189 and 38.1 GPa.", "A linear fit to the stresses all the same gives, in GPa, C₁₁ = 199, C₁₂ = 205, C₁₃ = 170, C₃₃ = 219, C₄₄ = 58.7, C₆₆ = 53.7, C₁₆ = −7.0 (atoms relaxed under strains of about 2%, x along a and y in the plane of a and b). By those the crystal would be mechanically unstable. These numbers may be far off, and don't count as results."]}, "run_times": {"this_calculation": ["r²SCAN relaxation in a fixed cell for the elastic constants, 5 runs (16 atoms, 13×13×13 k-mesh): from 7.5 min (6 steps) to 53 min (5 steps) on 16 vCPUs, summing to 2.8 h.", "B3LYP relaxation in a fixed cell for the elastic constants, 4 runs (16 atoms, 24 k-points): from 6.4 min (9 steps) to 8.7 min (8 steps) on 16 vCPUs (AMD EPYC), summing to 29 min.", "r²SCAN single point for the elastic constants, 8 runs (16 atoms): from 10 s to 17 s (both of those: 45 k-points) on 4 vCPUs (AMD EPYC), summing to 1.7 min.", "r²SCAN single point for the elastic constants, 4 runs (16 atoms, 13×13×13 k-mesh): 4.0 to 6.5 min each on 16 vCPUs, summing to 21 min.", "B3LYP single point for the elastic constants, 4 runs (16 atoms, 45 k-points): 2.2 to 3.5 min each on 16 vCPUs, summing to 11 min.", "Together these used 61 vCPU-hours."]}}